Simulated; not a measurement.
{"formula": "AgMg2AlSe4", "space_group": "I-42m", "property": "point defect", "of": {"defect": "interstitial H"}, "method": {"name": "HSE06 supercell at one k-point, with the atoms held where r²SCAN+rVV10 left them after a search in PBEsol, and corrected for its size", "program": "VASP 6.6.1, with our DFT code for the band gap and the permittivities, and pydefect 0.10.1 for the correction", "known_error": "Hydrogen's levels were 0.09 eV from measured ones on average in eight semiconductors."}, "notes": ["Charges from +1 to −1 were calculated, in a supercell of 48 atoms whose images lie 11.0 Å apart. There, at one mean-value k-point, away from Γ, VASP relaxed eleven defect structures with PBEsol, and then, with r²SCAN+rVV10, the best at each charge that the defect held. A relaxation stops, often at its first step in the second functional, once it is predicted to gain under 4 meV more in the first or 8 meV in the second, and that gain is counted. One that runs out of steps may have up to 50 meV left. The size correction (after Kumagai and Oba) uses a static permittivity of 7.2 to 7.4 by axis.", "Only its likeliest places were calculated, so a lower one may have been missed. Only the nearest neighbours are listed, so longer bonds may be left out.", "The remaining notes are on the crystal's structure and ground state.", "r²SCAN+rVV10 puts Cu's and Ag's filled d levels too high, so such a compound's gap is typically 0.6 to 1.1 eV too narrow, and can close."], "caution": "Some of these results are doubtful; see the notes after them.", "structure": {"cell": {"a": 5.972, "c": 11.287}, "sites": [["Ag", "2a", 0, 0, 0], ["Mg", "4d", 0, 0.5, 0.25], ["Al", "2b", 0, 0, 0.5], ["Se", "8i", 0.2305, 0.2305, 0.3775]], "relaxed_in": "r²SCAN+rVV10", "starting_structure": "a calculated one from the Alexandria database"}, "values": {"host_band_gap_eV": 2.91, "stable_charges": [1, -1], "transition_levels": [{"charges": "+1/-1", "above_valence_band_eV": 1.74, "below_conduction_band_eV": 1.17}]}, "ground_state": {"method": "r²SCAN+rVV10", "program": "our DFT code", "energy_above_hull_meV_per_atom": 10, "magnetic_order": "none"}, "notes_on_the_results": {"notes": ["VASP then ran HSE06 on four of the defect's structures and on the perfect cell, with the atoms held. Those are the states that were stable in r²SCAN or might become so, and the hybrid hasn't tested any other charge. The valence-band top is the perfect cell's highest level, moved by r²SCAN's step from its k-point to the true top, and the gap of 2.9 eV is HSE06's by our DFT code.", "As the Fermi level rises through the gap, the defect's charge goes from +1 to −1. (+1/−1) lies 1.74 eV above the valence-band top and 1.17 eV below the conduction-band bottom. It takes more than one electron at once (negative U), and there the charge 0 lies 0.52 eV higher.", "Counting from the valence-band top, the study from r²SCAN+rVV10's energies, in the same gap, has (+1/−1) at 1.65 eV.", "At a charge of +1, it has 1 Se at 1.50 Å. At a charge of −1, it has 1 Al at 1.77 Å and 2 Mg at 2.15 to 2.18 Å.", "HSE06 often makes so wide a gap too narrow, by a few tenths of an eV or, in the widest, by over 2 eV, so levels may lie further from one edge or both than is given, and one just inside the true gap may be missed."]}, "run_times": {"this_property": ["Our DFT code, r²SCAN single point, 2 runs (8 atoms): 6 s (75 k-points) and 15 s (200 k-points) on 4 vCPUs (Intel Xeon).", "Our DFT code, r²SCAN single point with band energies, 3 runs (8 atoms): from 6 s (75 k-points, bands at 10 k-points) to 13 s (75 k-points, bands at 50 k-points) on 4 vCPUs (Intel Xeon), summing to 28 s.", "Our DFT code, HSE06 single point with band energies (8 atoms, 75 k-points, bands at 1 k-point): 47 s on 16 vCPUs (AMD EPYC).", "Our DFT code, r²SCAN DFPT Γ-point phonons, permittivity and Born charges with their ground state (8 atoms, 75 k-points, further k-points of its own for the field's response): 67 s on 4 vCPUs (Intel Xeon 6975P-C).", "pydefect, finite-size charge corrections, 17 runs: 2 to 3 s each on 4 vCPUs (AMD EPYC), summing to 44 s.", "Its runs, timed or not, include those on the perfect crystal, and the semilocal search for the defect's structures."]}}